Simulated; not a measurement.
{"material": "amorphous Hf₀.₆Sc₀.₄O₁.₈ on Si", "family": "amorphous insulators on silicon, germanium and other cubic channels", "design": {"channel": "Si", "host": "Hf", "guest": "Sc", "share": 0.4, "nitrogen": 0}, "what": "one periodic stack of amorphous Hf₀.₆Sc₀.₄O₁.₈ and Si(001), with two interfaces", "formula": "Hf24Sc16O88Si88", "method": "A stack is periodic, with two abrupt interfaces on Si(001), and has no native oxide, interlayer, hydrogen or fixed charge. The insulator has just enough extra anions to take the electrons of the faces' cut bonds. The insulator was melted and quenched between the faces by the learned potential PET-MAD, with every mass set to 25 u, under restraints that keep the channel whole, its back bonds free of anions, the anions apart and the film unpolarised. Then r²SCAN relaxed it for up to about eight steps at one k-point, with the channel's inner planes held, and lined up the two sides by the potentials at their atoms. The insulator's edges are medians over 6 cells of the glass alone, which PET-MAD quenched and r²SCAN relaxed. They are from PBE0 with 1/ε∞ of exact exchange, in one snapshot of PET-MAD's zero-point and 300 K vibrations. The channel's edges are HSE06's at r²SCAN's lattice, with the valence edge raised as spin–orbit coupling raises r²SCAN's. The code is our DFT code, but for the channel's lattice and spin–orbit shift and the glass's ε∞, which are VASP's.", "check_against_measurements": {"summary": "This method failed its check, against internal photoemission from one group on 12 channels and photoemission from seven groups on silicon. Between channels, a change in the insulator's conduction edge over the channel's valence edge was 0.68 eV off (root mean square), where 0.5 was allowed and predicting no change gives 0.70. A change of insulator was 0.69 eV off for electrons, against 0.64, and 0.87 for holes, against 0.92. Without silica, both were about twice as far off as predicting no change. Against internal photoemission, the conduction edges of insulators other than silica lay 0.5 eV too low on silicon, on average, and 0.5 eV too high on germanium. Barriers for holes were 0.7 eV too high on average, and Al₂O₃'s and HfO₂'s on silicon 0.9 to 2.3 eV too high. Nine of the alloy channels weren't compared, SiGe among them. The channel's gap, which the barrier for electrons subtracts, is unchecked, as are the density, the permittivity and the bonds.", "properties": {}}, "caveats": ["The potential feels no long-range field, and it sets where the ions near the interface end up, and so the interface's dipole. Melting eight pairs again in r²SCAN moved their mean barriers by up to 0.7 eV, and the standard errors leave that out.", "A stack has a gap if r²SCAN gives it over 0.3 eV at its one k-point. The others are averaged in, and the mean is unsound if they are the majority.", "By our own rule, a cell is partly crystallised if its cations' strongest Bragg peak is over half a perfect crystal's. Glassy ones have 0.15 to 0.4 of it, and some lie between.", "The hybrid's gaps of these glasses can miss those of real films by about 2 eV either way. Silica's is 9.9 eV against a measured 8.9 (Afanas'ev and Stesmans, 2000)."], "against_photoemission": "This very pair wasn't compared. In the check's HfO₂ on Si, the insulator's conduction edge over the channel's valence edge is 0.65 eV below the median of 3 series of measurements (whose values span 0.1 eV), and the barrier for holes is 1.12 eV above the median of 6 series of measurements (whose values span 0.6 eV). In the check's Hf₀.₇Si₀.₃O₂ on Si, the insulator's conduction edge over the channel's valence edge is 0.37 eV below the median of 2 series of measurements (whose values span 0.5 eV), and the barrier for holes is 1.20 eV above the median of 2 series of measurements (whose values span 0.6 eV). In the check's Hf₀.₉Si₀.₁O₂ on Si, the insulator's conduction edge over the channel's valence edge is 0.25 eV below one group's measured value, and the barrier for holes is 0.63 eV above one group's measured value. This design may miss by another amount.", "this_stack": {"electron_barrier_ev": 1.792, "hole_barrier_ev": 3.165, "r2scan_gap_at_one_k_point_ev": 1.09}, "mean_of_all_stacks": {"electron_barrier_ev": 1.491, "hole_barrier_ev": 3.466, "percent_with_a_gap": 100.0}, "partly_crystallised": false, "strongest_bragg_peak_of_the_cations": 0.382, "mean_atom_of_the_channel_faces": {"bonds_to_insulator_anions": 2.0, "bonds_to_insulator_cations": 0.062, "bonds_along_the_face": 0.0, "share_with_under_four_bonds": 0.0}, "largest_force_left_ev_angstrom": 0.077, "quench_ps": 13.8, "structure_from_learned_potential": {"lattice_angstrom": [[10.88, 0.0, 0.0], [0.0, 10.88, 0.0], [0.0, 0.0, 30.773]], "sites_fractional": [["Si", 0.9681, 0.9591, 0.447], ["Si", 0.2638, 0.2477, 0.4398], ["Si", 0.9825, 0.476, 0.4446], ["Si", 0.2652, 0.7686, 0.4383], ["Si", 0.4743, 0.9751, 0.4459], ["Si", 0.7767, 0.2618, 0.4519], ["Si", 0.4708, 0.4504, 0.452], ["Si", 0.767, 0.7527, 0.4396], ["Si", 0.1253, 0.3698, 0.3996], ["Si", 0.3813, 0.1188, 0.3968], ["Si", 0.1193, 0.8744, 0.3975], ["Si", 0.3762, 0.6099, 0.4037], ["Si", 0.6246, 0.3634, 0.4051], ["Si", 0.8723, 0.1164, 0.4038], ["Si", 0.6261, 0.8747, 0.401], ["Si", 0.884, 0.6204, 0.397], ["Si", 0.998, 0.2434, 0.3561], ["Si", 0.2468, 0.0008, 0.3537], ["Si", 0.0008, 0.7481, 0.3525], ["Si", 0.2484, 0.4979, 0.3553], ["Si", 0.5042, 0.2489, 0.3548], ["Si", 0.7472, 0.0007, 0.3555], ["Si", 0.4999, 0.7436, 0.3569], ["Si", 0.7456, 0.4965, 0.3565], ["Si", 0.125, 0.125, 0.3093], ["Si", 0.375, 0.375, 0.3093], ["Si", 0.125, 0.625, 0.3093], ["Si", 0.375, 0.875, 0.3093], ["Si", 0.625, 0.125, 0.3093], ["Si", 0.875, 0.375, 0.3093], ["Si", 0.625, 0.625, 0.3093], ["Si", 0.875, 0.875, 0.3093], ["Si", 0.0, 0.0, 0.2652], ["Si", 0.25, 0.25, 0.2652], ["Si", 0.0, 0.5, 0.2652], ["Si", 0.25, 0.75, 0.2652], ["Si", 0.5, 0.0, 0.2652], ["Si", 0.75, 0.25, 0.2652], ["Si", 0.5, 0.5, 0.2652], ["Si", 0.75, 0.75, 0.2652], ["Si", 0.125, 0.375, 0.221], ["Si", 0.375, 0.125, 0.221], ["Si", 0.125, 0.875, 0.221], ["Si", 0.375, 0.625, 0.221], ["Si", 0.625, 0.375, 0.221], ["Si", 0.875, 0.125, 0.221], ["Si", 0.625, 0.875, 0.221], ["Si", 0.875, 0.625, 0.221], ["Si", 0.0, 0.25, 0.1768], ["Si", 0.25, 0.0, 0.1768], ["Si", 0.0, 0.75, 0.1768], ["Si", 0.25, 0.5, 0.1768], ["Si", 0.5, 0.25, 0.1768], ["Si", 0.75, 0.0, 0.1768], ["Si", 0.5, 0.75, 0.1768], ["Si", 0.75, 0.5, 0.1768], ["Si", 0.125, 0.125, 0.1326], ["Si", 0.375, 0.375, 0.1326], ["Si", 0.125, 0.625, 0.1326], ["Si", 0.375, 0.875, 0.1326], ["Si", 0.625, 0.125, 0.1326], ["Si", 0.875, 0.375, 0.1326], ["Si", 0.625, 0.625, 0.1326], ["Si", 0.875, 0.875, 0.1326], ["Si", 0.9986, 0.0055, 0.0884], ["Si", 0.2485, 0.2529, 0.0875], ["Si", 0.9983, 0.5015, 0.0898], ["Si", 0.2493, 0.7513, 0.0892], ["Si", 0.501, 0.9984, 0.0873], ["Si", 0.747, 0.2557, 0.0872], ["Si", 0.4959, 0.5031, 0.0858], ["Si", 0.7434, 0.7537, 0.0889], ["Si", 0.1207, 0.3793, 0.0442], ["Si", 0.3763, 0.1294, 0.0444], ["Si", 0.1266, 0.8808, 0.0467], ["Si", 0.3692, 0.6316, 0.0414], ["Si", 0.6208, 0.381, 0.0404], ["Si", 0.8793, 0.1336, 0.0435], ["Si", 0.625, 0.8712, 0.0405], ["Si", 0.8659, 0.6245, 0.0484], ["Si", 0.9774, 0.2838, 0.9978], ["Si", 0.2704, 0.9859, 0.0025], ["Si", 0.0001, 0.7443, 0.0091], ["Si", 0.2122, 0.5309, 0.0011], ["Si", 0.5214, 0.2266, 0.9983], ["Si", 0.7384, 0.0228, 0.0022], ["Si", 0.4753, 0.7708, 0.9942], ["Si", 0.7668, 0.4929, 0.9986], ["O", 0.6421, 0.5763, 0.8404], ["Sc", 0.8889, 0.0512, 0.6363], ["O", 0.9334, 0.0458, 0.8653], ["O", 0.0226, 0.8187, 0.876], ["O", 0.9897, 0.182, 0.674], ["O", 0.1894, 0.3033, 0.8601], ["O", 0.4285, 0.8719, 0.7217], ["Hf", 0.5581, 0.1627, 0.8945], ["Sc", 0.8617, 0.9133, 0.905], ["O", 0.1016, 0.6358, 0.9904], ["Hf", 0.3616, 0.7282, 0.6841], ["O", 0.7331, 0.5594, 0.9538], ["Hf", 0.3497, 0.5998, 0.9106], ["O", 0.9484, 0.3525, 0.6081], ["Sc", 0.6104, 0.9034, 0.8499], ["O", 0.6776, 0.2901, 0.8667], ["Sc", 0.6452, 0.6317, 0.9049], ["O", 0.2191, 0.0314, 0.9563], ["Hf", 0.3409, 0.0411, 0.7031], ["Hf", 0.1048, 0.4128, 0.5674], ["Sc", 0.5512, 0.4126, 0.845], ["O", 0.7054, 0.6652, 0.7501], ["O", 0.1918, 0.7402, 0.4816], ["Hf", 0.2943, 0.1626, 0.8216], ["O", 0.741, 0.1759, 0.6136], ["Hf", 0.1088, 0.6517, 0.8288], ["O", 0.3736, 0.8658, 0.4505], ["O", 0.3031, 0.9263, 0.6545], ["O", 0.4763, 0.9919, 0.8909], ["O", 0.1447, 0.5169, 0.785], ["O", 0.0544, 0.5567, 0.8881], ["O", 0.356, 0.1882, 0.6659], ["Hf", 0.8308, 0.2618, 0.5615], ["O", 0.0313, 0.5254, 0.4907], ["O", 0.4798, 0.7966, 0.8205], ["O", 0.6978, 0.0563, 0.8697], ["Hf", 0.1893, 0.8747, 0.6054], ["O", 0.7447, 0.6569, 0.6372], ["Hf", 0.0646, 0.3706, 0.8969], ["O", 0.5404, 0.3312, 0.6546], ["O", 0.4908, 0.7228, 0.6372], ["O", 0.7578, 0.4384, 0.5604], ["O", 0.4977, 0.7085, 0.9456], ["O", 0.7001, 0.9084, 0.7881], ["O", 0.9514, 0.7957, 0.9622], ["O", 0.0408, 0.9161, 0.6455], ["O", 0.9442, 0.0794, 0.5712], ["O", 0.4883, 0.2463, 0.9476], ["Sc", 0.5556, 0.6361, 0.7879], ["Sc", 0.6973, 0.0404, 0.7393], ["Hf", 0.5619, 0.1663, 0.6361], ["O", 0.0473, 0.82, 0.5611], ["O", 0.2007, 0.7698, 0.7196], ["O", 0.8634, 0.8521, 0.4677], ["Sc", 0.0755, 0.7135, 0.9237], ["O", 0.5176, 0.4706, 0.5027], ["Hf", 0.3441, 0.8388, 0.7802], ["O", 0.8715, 0.3783, 0.4549], ["O", 0.7996, 0.9114, 0.6049], ["O", 0.1501, 0.034, 0.7194], ["O", 0.4796, 0.461, 0.7858], ["O", 0.228, 0.0247, 0.8595], ["O", 0.8691, 0.3858, 0.9892], ["O", 0.6942, 0.6565, 0.4695], ["O", 0.6279, 0.1212, 0.9936], ["Hf", 0.8399, 0.7863, 0.7743], ["O", 0.9132, 0.7494, 0.7153], ["O", 0.3813, 0.8885, 0.9856], ["Sc", 0.8202, 0.1788, 0.8416], ["O", 0.233, 0.2848, 0.5457], ["O", 0.1932, 0.1552, 0.4728], ["O", 0.0006, 0.2853, 0.532], ["O", 0.4078, 0.4568, 0.5958], ["Hf", 0.6491, 0.7873, 0.6014], ["O", 0.2473, 0.4922, 0.9506], ["Sc", 0.8612, 0.5234, 0.6071], ["O", 0.719, 0.7996, 0.8862], ["Sc", 0.6687, 0.5805, 0.525], ["O", 0.5622, 0.0789, 0.696], ["O", 0.7756, 0.743, 0.5501], ["O", 0.4457, 0.2315, 0.8499], ["Sc", 0.1009, 0.6607, 0.5264], ["O", 0.253, 0.7624, 0.9209], ["O", 0.7954, 0.9914, 0.9562], ["Hf", 0.4215, 0.0012, 0.5557], ["O", 0.2125, 0.3921, 0.7048], ["O", 0.3645, 0.3413, 0.4666], ["O", 0.0044, 0.0027, 0.4966], ["O", 0.9529, 0.3304, 0.8475], ["O", 0.178, 0.3789, 0.6258], ["O", 0.0899, 0.1448, 0.7973], ["Sc", 0.0671, 0.9658, 0.8314], ["O", 0.3383, 0.8269, 0.5639], ["Hf", 0.0597, 0.87, 0.7081], ["Sc", 0.4038, 0.3421, 0.5438], ["O", 0.035, 0.2684, 0.9493], ["O", 0.8124, 0.1501, 0.7758], ["O", 0.1823, 0.8121, 0.8099], ["O", 0.8452, 0.0138, 0.7032], ["O", 0.3509, 0.0365, 0.7759], ["O", 0.0081, 0.572, 0.5777], ["O", 0.2371, 0.5551, 0.5498], ["O", 0.9961, 0.3131, 0.7421], ["Hf", 0.1113, 0.1358, 0.5299], ["O", 0.4916, 0.018, 0.4965], ["O", 0.7542, 0.2187, 0.5023], ["O", 0.3871, 0.5342, 0.6917], ["O", 0.2802, 0.596, 0.8537], ["O", 0.9756, 0.9281, 0.7698], ["O", 0.2467, 0.7018, 0.6296], ["Hf", 0.3151, 0.481, 0.753], ["O", 0.5488, 0.6784, 0.5588], ["O", 0.2711, 0.3087, 0.7813], ["O", 0.2285, 0.0336, 0.568], ["O", 0.9347, 0.675, 0.8091], ["O", 0.9134, 0.4918, 0.6749], ["O", 0.4641, 0.183, 0.5753], ["Hf", 0.0433, 0.3572, 0.6736], ["Sc", 0.3063, 0.9405, 0.9104], ["Hf", 0.9768, 0.1231, 0.739], ["O", 0.3786, 0.6637, 0.7584], ["Hf", 0.8908, 0.8943, 0.5471], ["O", 0.499, 0.5016, 0.8995], ["Sc", 0.7992, 0.6188, 0.6957], ["Hf", 0.3561, 0.3779, 0.6547], ["O", 0.552, 0.9555, 0.5968], ["Hf", 0.3774, 0.6461, 0.5839], ["Hf", 0.087, 0.3361, 0.7972]]}, "structure_after_r2scan": {"lattice_angstrom": [[10.88, 0.0, 0.0], [0.0, 10.88, 0.0], [0.0, 0.0, 30.773]], "sites_fractional": [["Si", 0.9695, 0.9604, 0.4455], ["Si", 0.2639, 0.2495, 0.4382], ["Si", 0.9822, 0.4791, 0.442], ["Si", 0.265, 0.7695, 0.4371], ["Si", 0.4748, 0.9757, 0.444], ["Si", 0.7778, 0.2646, 0.4502], ["Si", 0.4716, 0.4523, 0.4503], ["Si", 0.7685, 0.7538, 0.4372], ["Si", 0.1254, 0.3712, 0.3988], ["Si", 0.3814, 0.1196, 0.3961], ["Si", 0.1201, 0.8751, 0.3967], ["Si", 0.376, 0.6106, 0.4034], ["Si", 0.6246, 0.364, 0.4044], ["Si", 0.8731, 0.1176, 0.4033], ["Si", 0.6263, 0.876, 0.4001], ["Si", 0.8841, 0.6216, 0.3951], ["Si", 0.9984, 0.244, 0.3555], ["Si", 0.2471, 0.0011, 0.3531], ["Si", 0.0018, 0.7496, 0.3516], ["Si", 0.2492, 0.4985, 0.3547], ["Si", 0.5041, 0.2494, 0.3541], ["Si", 0.7482, 0.0012, 0.3548], ["Si", 0.4995, 0.744, 0.3565], ["Si", 0.7454, 0.4963, 0.3557], ["Si", 0.125, 0.125, 0.3093], ["Si", 0.375, 0.375, 0.3093], ["Si", 0.125, 0.625, 0.3093], ["Si", 0.375, 0.875, 0.3093], ["Si", 0.625, 0.125, 0.3093], ["Si", 0.875, 0.375, 0.3093], ["Si", 0.625, 0.625, 0.3093], ["Si", 0.875, 0.875, 0.3093], ["Si", 0.0, 0.0, 0.2652], ["Si", 0.25, 0.25, 0.2652], ["Si", 0.0, 0.5, 0.2652], ["Si", 0.25, 0.75, 0.2652], ["Si", 0.5, 0.0, 0.2652], ["Si", 0.75, 0.25, 0.2652], ["Si", 0.5, 0.5, 0.2652], ["Si", 0.75, 0.75, 0.2652], ["Si", 0.125, 0.375, 0.221], ["Si", 0.375, 0.125, 0.221], ["Si", 0.125, 0.875, 0.221], ["Si", 0.375, 0.625, 0.221], ["Si", 0.625, 0.375, 0.221], ["Si", 0.875, 0.125, 0.221], ["Si", 0.625, 0.875, 0.221], ["Si", 0.875, 0.625, 0.221], ["Si", 0.0, 0.25, 0.1768], ["Si", 0.25, 0.0, 0.1768], ["Si", 0.0, 0.75, 0.1768], ["Si", 0.25, 0.5, 0.1768], ["Si", 0.5, 0.25, 0.1768], ["Si", 0.75, 0.0, 0.1768], ["Si", 0.5, 0.75, 0.1768], ["Si", 0.75, 0.5, 0.1768], ["Si", 0.125, 0.125, 0.1326], ["Si", 0.375, 0.375, 0.1326], ["Si", 0.125, 0.625, 0.1326], ["Si", 0.375, 0.875, 0.1326], ["Si", 0.625, 0.125, 0.1326], ["Si", 0.875, 0.375, 0.1326], ["Si", 0.625, 0.625, 0.1326], ["Si", 0.875, 0.875, 0.1326], ["Si", 0.9981, 0.0054, 0.0875], ["Si", 0.2509, 0.2515, 0.0871], ["Si", 0.999, 0.5017, 0.0894], ["Si", 0.2498, 0.7504, 0.0881], ["Si", 0.5015, 0.9981, 0.087], ["Si", 0.7481, 0.2547, 0.087], ["Si", 0.4972, 0.5013, 0.0851], ["Si", 0.7441, 0.7546, 0.0882], ["Si", 0.1222, 0.3776, 0.0437], ["Si", 0.3797, 0.1288, 0.0431], ["Si", 0.1271, 0.881, 0.045], ["Si", 0.3714, 0.6296, 0.0393], ["Si", 0.6235, 0.3782, 0.0394], ["Si", 0.8773, 0.1341, 0.0418], ["Si", 0.626, 0.8746, 0.039], ["Si", 0.8671, 0.6256, 0.0473], ["Si", 0.9787, 0.2848, 0.9972], ["Si", 0.2725, 0.9862, 0.0013], ["Si", 0.003, 0.7425, 0.0074], ["Si", 0.213, 0.5273, 0.9994], ["Si", 0.5233, 0.2264, 0.9959], ["Si", 0.7374, 0.0253, 0.9988], ["Si", 0.478, 0.772, 0.993], ["Si", 0.7698, 0.492, 0.9982], ["O", 0.6508, 0.5725, 0.8396], ["Sc", 0.8922, 0.0543, 0.6359], ["O", 0.942, 0.0369, 0.8641], ["O", 0.039, 0.81, 0.8728], ["O", 0.9976, 0.1832, 0.6737], ["O", 0.2031, 0.2992, 0.8608], ["O", 0.4216, 0.8712, 0.7211], ["Hf", 0.5697, 0.1635, 0.8986], ["Sc", 0.8747, 0.9049, 0.9051], ["O", 0.1031, 0.6326, 0.9893], ["Hf", 0.3611, 0.7263, 0.6828], ["O", 0.7349, 0.5596, 0.9534], ["Hf", 0.3557, 0.5997, 0.9109], ["O", 0.9516, 0.3532, 0.608], ["Sc", 0.6203, 0.9085, 0.8511], ["O", 0.6868, 0.2905, 0.8691], ["Sc", 0.651, 0.6314, 0.9039], ["O", 0.223, 0.0315, 0.9545], ["Hf", 0.3453, 0.0434, 0.7021], ["Hf", 0.1088, 0.4151, 0.5674], ["Sc", 0.5594, 0.4094, 0.8453], ["O", 0.7058, 0.6691, 0.7498], ["O", 0.191, 0.745, 0.4807], ["Hf", 0.3078, 0.1642, 0.8224], ["O", 0.7433, 0.1773, 0.6125], ["Hf", 0.1118, 0.6566, 0.8276], ["O", 0.3744, 0.8665, 0.4488], ["O", 0.3074, 0.9311, 0.6524], ["O", 0.4869, 0.9943, 0.8922], ["O", 0.1506, 0.5144, 0.786], ["O", 0.0595, 0.5533, 0.8851], ["O", 0.36, 0.1898, 0.6635], ["Hf", 0.8337, 0.2647, 0.5606], ["O", 0.0299, 0.5319, 0.4877], ["O", 0.4913, 0.7976, 0.8215], ["O", 0.7079, 0.0585, 0.871], ["Hf", 0.1934, 0.8774, 0.6042], ["O", 0.7475, 0.6572, 0.6364], ["Hf", 0.0812, 0.3703, 0.8983], ["O", 0.5447, 0.3338, 0.6527], ["O", 0.4917, 0.724, 0.6352], ["O", 0.7618, 0.4407, 0.5597], ["O", 0.503, 0.7123, 0.9438], ["O", 0.7044, 0.9161, 0.7873], ["O", 0.9589, 0.7903, 0.9589], ["O", 0.0443, 0.9196, 0.6446], ["O", 0.9471, 0.0833, 0.5703], ["O", 0.4787, 0.2573, 0.9468], ["Sc", 0.559, 0.6352, 0.7886], ["Sc", 0.7005, 0.0508, 0.7401], ["Hf", 0.5637, 0.1681, 0.6348], ["O", 0.0486, 0.8228, 0.5604], ["O", 0.1893, 0.7478, 0.7094], ["O", 0.8655, 0.8525, 0.4647], ["Sc", 0.0855, 0.7053, 0.9226], ["O", 0.52, 0.4727, 0.5009], ["Hf", 0.3569, 0.8458, 0.7824], ["O", 0.8702, 0.383, 0.4525], ["O", 0.8027, 0.9135, 0.6046], ["O", 0.1565, 0.0288, 0.719], ["O", 0.4835, 0.4621, 0.7859], ["O", 0.2444, 0.0148, 0.8561], ["O", 0.873, 0.3877, 0.9862], ["O", 0.6963, 0.6584, 0.4678], ["O", 0.6308, 0.1233, 0.9802], ["Hf", 0.8414, 0.7917, 0.7727], ["O", 0.9072, 0.758, 0.7126], ["O", 0.3854, 0.8908, 0.9836], ["Sc", 0.8309, 0.1785, 0.8435], ["O", 0.2355, 0.2865, 0.5451], ["O", 0.1928, 0.1583, 0.4716], ["O", 0.0036, 0.2896, 0.5311], ["O", 0.4082, 0.4584, 0.5945], ["Hf", 0.6522, 0.7875, 0.6003], ["O", 0.241, 0.4896, 0.9474], ["Sc", 0.8645, 0.5234, 0.6074], ["O", 0.7303, 0.7979, 0.8841], ["Sc", 0.6734, 0.5822, 0.5234], ["O", 0.5639, 0.0804, 0.6948], ["O", 0.7774, 0.7471, 0.5485], ["O", 0.4608, 0.227, 0.8503], ["Sc", 0.0995, 0.6626, 0.5248], ["O", 0.26, 0.7615, 0.922], ["O", 0.8042, 0.9833, 0.9553], ["Hf", 0.4241, 0.0034, 0.554], ["O", 0.2195, 0.3902, 0.7048], ["O", 0.365, 0.3434, 0.4646], ["O", 0.0042, 0.0051, 0.4952], ["O", 0.9672, 0.326, 0.849], ["O", 0.1806, 0.384, 0.626], ["O", 0.0985, 0.1424, 0.7969], ["Sc", 0.0772, 0.9645, 0.8292], ["O", 0.3414, 0.8292, 0.5614], ["Hf", 0.0629, 0.8664, 0.7063], ["Sc", 0.4064, 0.3444, 0.5426], ["O", 0.0389, 0.2661, 0.9489], ["O", 0.8202, 0.155, 0.777], ["O", 0.186, 0.8121, 0.8026], ["O", 0.8449, 0.0232, 0.7029], ["O", 0.3649, 0.0422, 0.7749], ["O", 0.0077, 0.5718, 0.5756], ["O", 0.2381, 0.5569, 0.5475], ["O", 0.0052, 0.3128, 0.7424], ["Hf", 0.1128, 0.1382, 0.529], ["O", 0.4937, 0.0195, 0.4947], ["O", 0.7579, 0.2227, 0.5011], ["O", 0.3908, 0.5359, 0.6913], ["O", 0.2872, 0.6074, 0.8539], ["O", 0.9787, 0.93, 0.7683], ["O", 0.2508, 0.7034, 0.6259], ["Hf", 0.3189, 0.4833, 0.7535], ["O", 0.5532, 0.6799, 0.5572], ["O", 0.2793, 0.3083, 0.7815], ["O", 0.2311, 0.0351, 0.5663], ["O", 0.9411, 0.6783, 0.8049], ["O", 0.9184, 0.4949, 0.6752], ["O", 0.4666, 0.1855, 0.574], ["Hf", 0.0482, 0.3593, 0.6743], ["Sc", 0.3164, 0.9384, 0.9109], ["Hf", 0.9835, 0.1234, 0.7387], ["O", 0.3798, 0.6684, 0.7587], ["Hf", 0.8927, 0.8979, 0.5468], ["O", 0.5044, 0.5029, 0.8982], ["Sc", 0.7997, 0.6196, 0.6956], ["Hf", 0.36, 0.3803, 0.6539], ["O", 0.5551, 0.9555, 0.5943], ["Hf", 0.3804, 0.649, 0.5814], ["Hf", 0.0952, 0.3336, 0.7981]]}, "definitions": "The barrier for holes is the channel's valence edge less the insulator's, and that for electrons is the insulator's conduction edge less the channel's. By our own rule, the glass's valence edge passes over one filled level for every 20 anions, which in oxides usually puts it 0.2 to 0.7 eV under the highest, and with nitrogen can put it further. Its conduction edge passes over up to as many empty levels that are spread over fewer than ten atoms.", "run_times": ["r²SCAN and HSE06 on the channel's crystal in our DFT code (8 atoms): 26 s on 16 vCPUs (Intel Xeon).", "melt, quench and vibrations of the glass with PET-MAD, 6 runs (98 atoms): 1,134 to 1,281 s each on 4 vCPUs (Intel Xeon).", "r²SCAN relaxation of the glass in our DFT code, 6 runs (98 atoms): 154 to 332 s each on 16 vCPUs (AMD EPYC, Intel Xeon).", "levels of the glass in our DFT code, once with HSE06 and twice with dielectric-dependent PBE0, 6 runs (98 atoms): 350 to 711 s each on 16 vCPUs (AMD EPYC, Intel Xeon).", "melt and quench of the insulator on the channel with PET-MAD, 10 runs (216 atoms): 614 to 1,482 s each on 16 vCPUs (AMD EPYC, Intel Xeon).", "r²SCAN relaxation of the stack in our DFT code, 10 runs (216 atoms): 153 to 453 s each on 16 vCPUs (AMD EPYC, Intel Xeon)."]}